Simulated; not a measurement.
{"series": "The residual resistivity of RuAl (CsCl type) as it loses its order", "what_changes": "the long-range chemical order, and lastly the lattice", "about": "These values are gathered from the members' own records, and the series may have further members that aren't given here. A pair of members is compared in the methods that have both. The methods disagree on it if two put it in opposite orders, each by more than any stated margin, and it's otherwise too close to tell if one is within that margin. Signs are counted likewise. A percentage is null where the mean size is within the margin. Agreement between methods doesn't show that they're right.", "quantities": [{"quantity": "the residual resistivity, in µΩ·cm", "methods_and_checks": [{"for": ["an order of 0.91", "an order of 0.75", "an order of 0.51", "an order of 0.00"], "about": "The Kubo–Greenwood formula on plane-wave DFT in VASP, with our own extrapolation from an added scattering rate η to none, in three random supercells of about 200 sites, with their atoms at rest after relaxations by a learned potential and then PBEsol. The cells' scatter leaves a value unsure by several per cent or more, in all the methods alike, so close members' order is unsure. We didn't calculate whether a crystal would hold so much disorder. We compared about 680 of our results with about 3 defects for each 100 sites, in PBEsol, with the dilute limit by another method and program, which they needn't match exactly. In hosts with ample carriers, about 530 defects with no spin gave a median of 0.99 times that limit, with four fifths between 0.78 and 1.22 times, and all between 0.3 and 2.5. Another 70 weak scatterers, whose limit is under 5 µΩ·cm, gave 0.8 to 2.3 times, and 34 that were run with spin 0.2 to 1.9. In semimetals and other hosts with few carriers, 46 gave 0.1 to 3.3 times. That leaves out the cases that we call unresolved and ten whose guests lay in another place, and no larger amount was compared. The functionals share these errors, so their spread is no bound on them. This method narrowly passed its lab check on crystals. r²SCAN (or PBEsol, for three with moments) was off by a factor of 1.32 on average, where our limit for passing is 1.35, against the measured residual resistivities of 21 crystals with 2 to 26% of vacancies or solutes. It gave 0.6 to 1.3 times the measured value, but 3.5 times for one nitride whose perfect crystal is unstable. It put in the right order all ten pairs that differ only in amount, and whose measured values differ by over 20%. None had interstitials or exchanged atoms, and none was of NiAl, TiN, Ru, Mo, Rh or Ir."}, {"for": ["amorphous"], "about": "The Kubo–Greenwood formula on plane-wave DFT in VASP, with our own extrapolation from an added scattering rate η to none, in three glasses of about 140 atoms that a learned potential quenched, with their atoms at rest after relaxations by a learned potential and then PBEsol. The cells' scatter leaves a value unsure by several per cent or more, in all the methods alike, so close members' order is unsure. We haven't tested the size of the glass's cell, or the speed of its quench. This method missed its lab check on glasses. r²SCAN (or PBEsol, for one with moments) was off by a factor of 1.5 on average, where our limit for passing is 1.35, against the measured resistivities of 14 amorphous alloys of transition metals with Si, Al or N. It was too low for 12 of them, and sevenfold too low for the richest in Si. It also put two of Ti with Si in the wrong order, among three pairs that differ only in composition. All were of two elements, only one had N, and none had Cu, Ru, Rh, Ir, B, C, O or two transition metals."}], "members": [{"member": "an order of 0.91", "note": "Its moments began parallel, and its electrons' spins never flip. Unaligned moments or spin–orbit coupling could raise the value. r²SCAN tends to overestimate metals' moments.", "PBEsol": 44.1, "r²SCAN": 42.4, "LDA": 45.3}, {"member": "an order of 0.75", "note": "Its moments began parallel, and its electrons' spins never flip. Unaligned moments or spin–orbit coupling could raise the value. r²SCAN tends to overestimate metals' moments. ", "PBEsol": 163.0, "r²SCAN": 173.0, "LDA": 160.0}, {"member": "an order of 0.51", "note": "Its moments began parallel, and its electrons' spins never flip. Unaligned moments or spin–orbit coupling could raise the value. r²SCAN tends to overestimate metals' moments. ", "PBEsol": 227.0, "r²SCAN": 250.0, "LDA": 223.0}, {"member": "an order of 0.00", "note": "Its moments began parallel, and its electrons' spins never flip. Unaligned moments or spin–orbit coupling could raise the value. r²SCAN tends to overestimate metals' moments. A cell changed its shape by 11%, which a film's surroundings might not allow. So it may no longer have the named structure.", "PBEsol": 183.0, "r²SCAN": 193.0, "LDA": 182.0}, {"member": "amorphous", "note": "A glass has some crystalline order, by its bonds' orientations or its Bragg peaks.", "r²SCAN": 212.0, "PBEsol": 199.0, "LDA": 198.0}], "agreement": {"margin": 2.0, "all methods": {"on_each_member's_sign": {"agree": 5, "disagree": 0}, "on_each_pair's_order": {"agree": 10, "disagree": 0}}, "r²SCAN against PBEsol": {"on_each_member's_sign": {"agree": 5, "disagree": 0}, "on_each_pair's_order": {"agree": 10, "disagree": 0}, "mean_difference": 10.9, "mean_absolute_difference_as_percent_of_the_mean_size": 7.1, "mean_absolute_difference_in_changes_between_members_as_percent_of_their_mean_size": 13.0}, "LDA against PBEsol": {"on_each_member's_sign": {"agree": 5, "disagree": 0}, "on_each_pair's_order": {"agree": 10, "disagree": 0}, "mean_difference": -1.56, "mean_absolute_difference_as_percent_of_the_mean_size": 1.2, "mean_absolute_difference_in_changes_between_members_as_percent_of_their_mean_size": 3.1}}}]}